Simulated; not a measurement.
{"formula": "LaBi3S6", "space_group": "P2_1/m", "property": "Seebeck coefficient against doping and temperature", "of": {"carriers": "electrons"}, "method": {"name": "Boltzmann equation at a constant relaxation time, on HSE06's bands with spin–orbit coupling, as our own script fitted them to its levels and r²SCAN's", "program": "The DFT code and BoltzTraP2 26.3.1", "known_error": "In our only tests with gaps over 1 eV in r²SCAN, on three oxides and TiCoSb, whose gaps reach 2.2 eV, it fell short of all 14 measured coefficients, typically by a third. Our checks add no k-points between the lines that a note describes, so a value can occasionally be off by several times what they show, above all where many bands cross near an edge, as in a supercell."}, "notes": ["Each mass is that of one parabolic band with as many electrons and the same conductivity or Seebeck coefficient.", "The values without an axis are for grains of all orientations side by side. In so low a symmetry the axes are the conductivity's principal ones, which are found anew at each doping and temperature.", "While one sign of carrier conducts, the coefficient depends on how the relaxation time changes with energy, and not on its length. The second set of values has scattering in proportion to the density of states, which in doped crystals missed measurements by more, nearly always falling short, and sometimes had the wrong sign.", "The highest power factor is sought among the dopings of 10¹⁷ to 10²¹ per cm³ that give the coefficient the carriers' own sign, and leave the Fermi level within 0.5 eV of the gap.", "Doping only moves the Fermi level in the static crystal's bands, which is crude at 10²¹ per cm³. Phonon drag and polarons are left out, and whether the crystal can be so doped or so heated isn't calculated.", "The remaining notes are on the crystal's structure and ground state.", "Without spin–orbit coupling, the gap in r²SCAN+rVV10 of a compound of Pb, Bi or Po can be far wider than the real one, as it is in PbTe and Bi₂Te₃.", "With spin–orbit coupling a gap in r²SCAN+rVV10 is usually too narrow, so it needn't be nearer the real one than the gap without."], "values": {"net_doping_per_cm3": [1e+18, 1e+19, 1e+20, 1e+21], "seebeck_coefficient_microvolt_per_K": {"300 K": [-488, -296, -135, -7], "600 K": [-584, -387, -197, -29], "900 K": [-620, -427, -231, -53]}, "seebeck_coefficient_with_scattering_by_density_of_states_microvolt_per_K": {"300 K": [-402, -210, -71, -28], "600 K": [-520, -325, -150, -36], "900 K": [-583, -388, -201, -45]}, "seebeck_coefficient_by_axis_microvolt_per_K": {"best conducting": {"300 K": [-486, -293, -126, -21], "600 K": [-566, -369, -174, -45], "900 K": [-597, -400, -259, -67]}, "second": {"300 K": [-499, -308, -153, 20], "600 K": [-610, -413, -224, 10], "900 K": [-649, -455, -201, -9]}, "third": {"300 K": [-461, -268, -111, 14], "600 K": [-573, -376, -194, -40], "900 K": [-594, -431, -240, -84]}}, "conductivity_over_relaxation_time_1e18_per_ohm_m_s": {"300 K": [0.036, 0.35, 2.9, 14], "600 K": [0.027, 0.26, 2.4, 14], "900 K": [0.022, 0.22, 2.1, 13]}, "conductivity_over_relaxation_time_by_axis_1e18_per_ohm_m_s": {"best conducting": {"300 K": [0.061, 0.6, 5.0, 28], "600 K": [0.042, 0.42, 3.7, 27], "900 K": [0.032, 0.31, 3.0, 26]}, "second": {"300 K": [0.037, 0.36, 3.2, 12], "600 K": [0.032, 0.32, 3.1, 12], "900 K": [0.03, 0.3, 2.8, 11]}, "third": {"300 K": [0.0093, 0.089, 0.6, 3.1], "600 K": [0.0059, 0.058, 0.5, 3.1], "900 K": [0.0049, 0.047, 0.44, 3.3]}}, "undoped_seebeck_coefficient_microvolt_per_K": {"600 K": -192, "900 K": -114}, "undoped_seebeck_coefficient_with_scattering_by_density_of_states_microvolt_per_K": {"600 K": -780, "900 K": -514}, "undoped_seebeck_coefficient_by_axis_microvolt_per_K": {"best conducting": {"600 K": -296, "900 K": -204}, "second": {"600 K": -577, "900 K": -252}, "third": {"600 K": 467, "900 K": 223}}, "undoped_conductivity_over_relaxation_time_1e18_per_ohm_m_s": {"600 K": 2e-05, "900 K": 0.0023}, "undoped_conductivity_over_relaxation_time_by_axis_1e18_per_ohm_m_s": {"best conducting": {"600 K": 2.3e-05, "900 K": 0.0029}, "second": {"600 K": 2.2e-05, "900 K": 0.0023}, "third": {"600 K": 1.6e-05, "900 K": 0.0017}}, "undoped_carriers_of_each_sign_per_cm3": {"600 K": 450000000000000.0, "900 K": 6.1e+16}, "fermi_level_above_the_conduction_band_bottom_eV": {"300 K": [-0.08, -0.02, 0.06, 0.29], "600 K": [-0.23, -0.11, 0.03, 0.29], "900 K": [-0.4, -0.22, -0.02, 0.29]}, "conductivity_mass_in_electron_masses": {"300 K": [0.79, 0.81, 0.96, 2.0], "600 K": [1.1, 1.1, 1.2, 2.0], "900 K": [1.3, 1.3, 1.4, 2.1]}, "seebeck_mass_in_electron_masses": {"300 K": [0.96, 0.99, 1.1, null], "600 K": [1.0, 1.0, 1.0, 0.49], "900 K": [0.93, 0.92, 0.9, 0.59]}, "highest_power_factor_over_relaxation_time_1e10_W_per_m_K2_s": {"300 K": 5.3, "600 K": 9.6, "900 K": 12}, "doping_at_that_power_factor_per_cm3": {"300 K": 9e+19, "600 K": 1e+20, "900 K": 2e+20}, "seebeck_coefficient_at_that_power_factor_microvolt_per_K": {"300 K": -142, "600 K": -175, "900 K": -183}, "gap_of_these_bands_eV": 1.32}, "structure": {"cell": {"a": 11.668, "b": 4.03, "c": 11.524, "beta": 106.64}, "sites": [["La", "2e", 0.1902, 0.25, 0.0418], ["Bi", "2e", 0.3346, 0.25, 0.4365], ["Bi", "2e", 0.5932, 0.25, 0.1546], ["Bi", "2e", 0.9818, 0.25, 0.6888], ["S", "2e", 0.1168, 0.25, 0.4721], ["S", "2e", 0.2521, 0.25, 0.8032], ["S", "2e", 0.5823, 0.25, 0.4063], ["S", "2e", 0.6097, 0.25, 0.9276], ["S", "2e", 0.7804, 0.25, 0.7535], ["S", "2e", 0.9628, 0.25, 0.1131]], "relaxed_in": "r²SCAN+rVV10", "starting_structure": "a calculated one from the Open Quantum Materials Database"}, "ground_state": {"method": "r²SCAN+rVV10", "program": "dft", "energy_above_hull_meV_per_atom": 3, "magnetic_order": "none"}, "notes_on_the_results": {"notes": ["The bands are r²SCAN's, corrected by a fit to HSE06's own levels at 47 k-points. Near the edges the fit misses a point that is left out of it by about 8 meV, on average.", "The bands have a gap of 1.32 eV, against a gap of 1.00 eV in r²SCAN with spin–orbit coupling. HSE06 places f bands only roughly, so these results would be unreliable if the narrow f bands of La lay near a band edge, which this calculation doesn't tell.", "Within 0.3 eV of their bottom, the conduction bands have minima at the zone-boundary point k = (0.5, 0, 0) (one valley). Here k is in the reciprocal axes of the conventional cell. Valleys with a barrier of under 15 meV between them count as one. Where two bands cross, the interpolation can make the crossing look like a valley.", "The sums count the calculated bands' states within 1.2 eV of the band edges, with BoltzTraP2's limit on the Fermi function's argument (fd._FD_XMAX) set to 60. For the second set, our script finds the mean squared velocity at each energy in bins of 0.005 meV, on up to eight randomly shifted k-meshes.", "BoltzTraP2 interpolated the bands from 527 k-points that symmetry leaves distinct, and misses further points near the edges by about 2 meV. The crystal's lattice planes lie up to 11.2 Å apart, so each k-point near a band edge was put on a line of 12 across the zone, at right angles to those planes. As a check, the sums were repeated with lines of half as many, and with a Fourier series that is smoother from one line to the next, each time with other random shifts. That changes the given tables of Seebeck coefficients and conductivities by 3% or less, with a coefficient's size taken as at least 86 μV/K and at most 500. A Seebeck mass is also null where the coefficient is under 10 μV/K in size.", "The undoped values hang on the gap, and the coefficient above all on the assumption that electrons and holes have the same relaxation time. At 600 and 900 K they hold only for a perfect crystal, since a real one's defects can outnumber so few carriers. At 300 K so few carriers cross the gap that they aren't given."]}, "run_times": {"this_property": ["r²SCAN single point, 2 runs (20 atoms): 9 s (18 k-points) and 37 s (84 k-points) on 4 vCPUs (Intel Xeon).", "r²SCAN single point with band energies, 2 runs (20 atoms, 18 k-points): 32 s (bands at 34 k-points) and 69 s (bands at 68 k-points) on 4 vCPUs (Intel Xeon).", "r²SCAN+SOC single point with band energies, 7 runs (20 atoms, 18 k-points): from 10 s (bands at 10 k-points) to 76 s (bands at 44 k-points) on 16 vCPUs, summing to 5.4 min.", "Gaussian-process model of a hybrid's correction to the bands, 4 runs: 1 to 2 s each on 4 vCPUs (AMD EPYC), summing to 6 s.", "HSE06+SOC single point with band energies, 4 runs (20 atoms, 8 k-points, light settings): from 3.1 min (bands at 9 k-points) to 3.9 min (bands at 12 k-points) on 32 vCPUs (Intel Xeon), summing to 14 min.", "r²SCAN+SOC single point with band energies, 5 runs (20 atoms, 18 k-points, bands at 73 k-points): 2.3 to 5.3 min each on 16 vCPUs (Intel Xeon), summing to 16 min.", "BoltzTraP2, band interpolation and Boltzmann transport, 3 runs (20 atoms, 15 bands): from 11 s (404 irreducible k-points) to 13 s (527 irreducible k-points) on 4 vCPUs (AMD EPYC), summing to 36 s.", "BoltzTraP2, band interpolation and search for valleys (20 atoms, 15 bands, 168 irreducible k-points): 5 s on 4 vCPUs (AMD EPYC).", "Together these used 13 vCPU-hours."]}}